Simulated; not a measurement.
{"property": "adsorption energy", "adsorbate": "MoCl5", "adsorbate_name": "molybdenum pentachloride", "adsorbate_formula": "Cl5Mo", "surface": "a free sheet of graphene", "series": ["Adsorption of compounds of Mo on a free sheet of graphene, changing the ligands", "Adsorption of the compounds MCl5 on a free sheet of graphene, changing the central atom M", "Adsorption of MoCl5 on layered materials, changing the material"], "definition": "The energy of the slab with one adsorbate, less those of the relaxed clean slab and the free adsorbate, so that a negative one means binding. It has no zero-point, thermal or spin–orbit term.", "method": "Plane-wave PAW DFT, with a dipole correction and Gaussian smearing of 0.2 eV, extrapolated to none. r²SCAN+rVV10 relaxed the slabs at a cutoff of 570 eV with a shifted 3×3 mesh. rev-vdW-DF2 and RPBE-D3 are self-consistent single points on those structures, at 510 eV. D3 is the dftd3 library's, with zero damping for RPBE. The free adsorbate is in a box, at Γ with 0.01 eV of smearing. The DFT code's cutoffs are the middle of a smooth edge, and its single points have its search for lower electronic states. Its runs with the adsorbate are spin-polarised, with a free moment.", "slab": "The sheet has the bulk crystal's lattice, and one atom is held so that it can't drift. Its cell has 50 C, and one adsorbate on one side, which is 0.77 per nm².", "search": "The learned potential PET-MAD with D3 and another learned potential proposed poses from 208 starts and 48 further moves. DFT took a few steps in 4 trials, and went on to relax 2. The search was for the whole molecule, and didn't look for its reactions, whose products may lie much lower. Starts were put in contact, so a barrier may lie between the gas and a structure here.", "known_errors": "Against 9 measured energies of hydrocarbons, N₂ and CO on graphite or graphene, r²SCAN+rVV10 passed our check. It missed them by 0.01 eV on average (3% of their mean), and changes between like cases by 0.02 eV (7%). The other methods' errors in the energies were 6% in rev-vdW-DF2 and 6% in RPBE-D3. None of those adsorbates had Cl or Mo, so this case counts as unchecked. In 76 adsorptions of molecules on silicon and, less often, its oxide and nitride, mostly weak ones, the mean differences from our values corrected to CCSD(T) were 8% (0.05 eV) for r²SCAN+rVV10, 10% for rev-vdW-DF2, 12% for ωB97M-V, 15% for RPBE-D3 and 17% for HSE06-D3. In 70 random cases, two searches that were at least as thorough as this one differed by over 0.05 eV in five (by up to 1.2 eV, or about 50%), and in a sixth only one of them found a minimum with the molecule whole. So a lower structure is missed in a few per cent or more. In 25 cases, 1.3 to 2 times the area moved the energy by 0.02 eV on average (1%), and 0.19 at most. In 27 cases on nine crystalline faces, a slab half as thick again moved it by 0.01 eV on average (1%) and 0.08 at most, but on rutile TiO₂(110) the thickness moved it by up to 0.3 eV (12%).", "adsorption_energy_eV": {"r²SCAN+rVV10": -0.72, "rev-vdW-DF2": -0.65, "RPBE-D3": -0.71}, "agreement": "The 3 functionals agree on the sign. They span 0.07 eV, or 10% of r²SCAN+rVV10's value.", "log10_of_the_desorption_rate_per_s": {"about": "Only an estimate, which takes the binding energy for the barrier. Its prefactor of 1e16 per second is assumed, and could be off by two or three powers of ten. Each 0.1 eV of error in the energy is about another, and r²SCAN+rVV10 mostly binds too strongly, so the true rate is probably higher, and may lie outside the range. A reaction may come first.", "150 °C": {"r²SCAN+rVV10": 7, "range_over_the_functionals": [7, 8]}, "300 °C": {"r²SCAN+rVV10": 10, "range_over_the_functionals": [10, 10]}}, "in_r²SCAN+rVV10": {"geometry": {"about": "A bond here is a distance within 0.4 Å of the sum of two covalent radii, or 0.3 Å with H.", "binding": "No atom of it is within bonding distance of the surface, and it has no ordinary hydrogen bond.", "pair_that_comes_nearest_to_a_bond_ang": {"adsorbate Cl to surface C": 3.46}, "height_of_its_lowest_Cl_over_the_outermost_C_ang": 3.16, "its_most_changed_bonds_free_and_adsorbed_ang": {"Mo–Cl": [[2.222, 2.28], [2.235, 2.28], [2.235, 2.2], [2.306, 2.331]]}, "largest_move_in_the_slab_but_for_H_ang": {"C": 0.03}, "shortest_distance_to_its_periodic_images_ang": 7.68}, "parts_of_the_energy_eV": {"straining_the_slab": 0.0, "straining_the_adsorbate": 0.08, "joining_the_two_in_those_shapes": -0.8}, "rVV10's_term_within_the_whole_eV": -0.36, "bader_charges_e": {"net_on_the_adsorbate's_atoms": -0.37}, "dipole_of_the_free_adsorbate_debye": 0.6, "work_function_clean_and_covered_eV": [4.27, 5.65], "moments_muB": {"free_adsorbate": 1.0, "clean_slab": 0.0, "slab_with_the_adsorbate": 1.38, "of_which_on_the_adsorbate_by_hirshfeld": 1.38}, "vibrations": {"about": "Harmonic and unscaled. The slab is fixed. Modes against the surface are rough, and those under 100 cm⁻¹ aren't listed.", "free_per_cm": [442, 415, 394, 383, 321, 184, 177, 175, 147, 123], "adsorbed_per_cm": [453, 401, 359, 357, 299, 191, 169, 168, 147, 125, 112], "change_of_zero_point_energy_on_adsorption_eV": 0.01}, "structure": {"about": "In Å, from the slab's nearest atom, with z along the outward normal.", "cell_ang": [[12.274, 0.0, 0.0], [-6.137, 10.629, 0.0], [0.0, 0.0, 21.0]], "adsorbate": ["Mo 0.00 -3.50 3.99", "Cl 0.00 -5.63 3.18", "Cl -2.29 -3.50 3.59", "Cl 2.30 -3.51 3.59", "Cl 0.01 -1.37 3.17", "Cl 0.00 -3.50 6.19"], "nearest_atoms_of_the_slab": ["C 0.00 0.00 0.00", "C 1.23 -0.71 0.00", "C -1.23 -0.71 0.00", "C -1.23 -4.96 -0.01", "C 1.23 -4.96 -0.01", "C 0.00 -4.25 -0.02", "C 1.23 -6.38 0.00", "C -1.23 -6.38 0.00", "C 0.00 -7.08 0.00", "C 1.23 -2.12 -0.01", "C -1.23 -2.12 -0.01", "C 0.00 -2.83 -0.02", "C -2.46 -2.83 0.00", "C 2.45 -2.83 0.00", "C 2.45 -4.25 0.00", "C -2.46 -4.25 0.00"]}}, "orbital_levels_from_the_vacuum_eV": {"about": "An empty level within 1.2 eV of the vacuum is left out.", "r²SCAN+rVV10": {"free_adsorbate": {"highest_filled": -6.44, "lowest_empty": -5.95}}}, "runs_below": "They are those on the slab with its adsorbate, and any that ran out of memory. The references' had like inputs, and are left out with their warnings. The first steps were stopped after six on purpose, which the DFT code can call a failure.", "run_times": ["relaxations with a learned potential, and not DFT (56 atoms): 24 s on one shared H100.", "search for poses with the learned potential PET-MAD-S 1.6.0 and D3 (56 atoms): 676 s on 16 vCPUs (AMD EPYC).", "r²SCAN+rVV10 first steps from several poses in the DFT code (56 atoms): 835 s on 8 vCPUs (AMD EPYC).", "r²SCAN+rVV10 relaxation, 2 runs (56 atoms): 128 to 326 s each on 8 vCPUs (AMD EPYC, Intel Xeon).", "r²SCAN+rVV10 forces at displaced structures, for vibrations, in the DFT code (56 atoms): 2,395 s on 8 vCPUs (AMD EPYC).", "r²SCAN+rVV10 single point (56 atoms): 361 s on 8 vCPUs (AMD EPYC).", "rev-vdW-DF2 and RPBE single points (56 atoms): 593 s on 8 vCPUs (Intel Xeon)."]}